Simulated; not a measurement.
{"material": "amorphous SiO₂/largely crystalline HfO₂ with an oxide layer of 75% Sn and 25% Lu", "family": "dipole layers between amorphous silica and largely crystalline hafnia", "design": {"dopant": "Lu", "codopant": "Sn", "share": 75}, "added_cations_1e14_per_cm2": {"Lu": 1.81, "Sn": 5.44}, "method": "Learned potentials made this structure. NEP89 quenched the two films, and PET-MAD relaxed them, and then, with every mass set to 25 u, melted the middle of the stack at 5000 K, held it at 3200 K for 4.5 ps, cooled it to 1400 K in 9 ps and then to 100 K, and relaxed it. r²SCAN at 500 eV (PAW, Γ point, dipole correction) then relaxed it for up to 12 steps, towards 0.12 eV/Å. Atoms tagged 0 stayed where the potentials put them, and those tagged 2 moved as one body. The undoped stacks' and crystalline oxides' values were calculated beforehand in the DFT code, with the same PAW files. A threshold shift is the vacuum step of a blank, which is the same stack with a layer of HfO₂, less this stack's.", "check_against_measurements": "This method missed its check: for six elements, differences between mean shifts were 0.32 V off, where 0.25 was allowed and predicting no change gives 0.44. That supports a large change's direction, and not its size. The other quantities are unchecked. No measured shift was compared for Lu. No measured shift was compared for Sn.", "limits": "There is no silicon channel, gate metal or fixed charge, and the layer was put at the interface by hand. The potentials have no explicit long-range electrostatics. PET-MAD's energies favour large dipoles more than r²SCAN's do, so it probably exaggerates differences between layers. The slab's free faces can set its gap. The melt's height is fixed by an assumed volume for each oxide, which the added thickness mostly repeats.", "note": "This is one small glass. Its step scatters from glass to glass by 0.6 to 1.2 V, depending on the layer, so only the mean of many is a prediction. A state's shares are as the DFT code divides it among the atoms, and another division would give other shares.", "zero_of_the_shifts": "The blank only adds HfO₂ to HfO₂, which should shift nothing, yet its vacuum step lies 0.26 ± 0.05 V from that of the stack with no layer, for an unknown cause. So the zero of these shifts is unsure by about that much, and those from the blank were mostly more negative than the measured ones. This layer's mean shift is negative from the blank and positive from the stack with no layer, so the calculation doesn't show which way it moves a threshold.", "threshold_shift_of_all_cells_V": {"mean": -0.09, "standard_error": 0.071, "cells": 122, "mean_from_the_stack_with_no_layer": 0.162}, "r2SCAN": {"vacuum_step_hafnia_less_silica_eV": -2.446, "slab_gap_eV": 2.684, "highest_filled_state_shares": {"Si": 0.03, "O": 0.95, "Hf": 0.0, "Lu": 0.02, "Sn": 0.0}, "lowest_empty_state_shares": {"Si": 0.02, "O": 0.58, "Hf": 0.04, "Lu": 0.02, "Sn": 0.34}, "threshold_shift_V": 0.471, "largest_force_left_eV_per_angstrom": 0.205, "dopants": {"Lu": {"effective_coordination_number": 3.97, "oxygen_bond_angstrom": 2.17, "share_of_its_oxygens_on_Si": 0.56, "share_of_its_oxygens_on_Hf": 0.44}, "Sn": {"effective_coordination_number": 5.05, "oxygen_bond_angstrom": 2.036, "share_of_its_oxygens_on_Si": 0.36, "share_of_its_oxygens_on_Hf": 0.45}}, "Si_O_Si_bridges": 41, "oxygens_on_one_Si": 14, "O_O_bonds": 0}, "structure_from_the_learned_potentials": {"cell_angstrom": [10.5, 10.5, 29.0], "elements": "Si Si O O O Si O Si Si O O Si O O Si O O O O O O Si O O Si Si Si Si O O O Si O O O O Si O Si O O O O O Si O O O Si O O Si O Si O O Si O O O Si O Si O O O O O Si O Si O O O O Hf O Hf O Hf O O Hf O Hf Hf O O Hf O O O Hf O Hf O Hf O O O Hf O Hf O Hf Hf O Hf O O O O O O O O O O O O Hf O O O O Hf Hf O O Hf O O O Hf Hf Hf O Hf O O Hf O O O Lu Sn O O Sn Lu O Sn O O O Sn O O O O O O O Sn O O Sn", "tags": "01101100010001111011011010111101100111011111110010010011101000001100010021211111222212222112121221111122111221211121212122121212122221222111221111111111111111111111111", "positions_angstrom": [[5.265, 9.789, 6.087], [7.552, 5.767, 9.107], [2.077, 9.205, 13.955], [4.364, 3.748, 6.492], [8.552, 5.135, 10.241], [9.458, 6.978, 15.834], [2.082, 4.79, 7.142], [4.171, 7.804, 8.1], [0.012, 1.104, 6.814], [1.579, 0.547, 12.161], [4.382, 6.175, 7.82], [0.307, 8.926, 5.822], [2.952, 1.602, 7.297], [6.514, 1.072, 12.466], [7.891, 7.951, 10.751], [10.0, 2.852, 10.588], [6.069, 6.044, 14.106], [5.263, 8.869, 7.464], [8.877, 0.856, 11.708], [5.1, 2.802, 13.7], [6.665, 4.502, 8.613], [3.375, 7.415, 11.082], [1.81, 2.944, 8.981], [0.81, 10.486, 5.926], [7.617, 10.463, 12.199], [8.231, 9.89, 6.059], [1.465, 9.476, 12.472], [4.513, 6.423, 13.711], [1.189, 5.941, 13.927], [2.508, 2.989, 11.474], [0.596, 0.721, 8.312], [8.599, 2.378, 11.234], [10.376, 9.205, 12.603], [3.448, 6.298, 5.451], [4.139, 8.991, 5.161], [0.45, 6.373, 16.252], [2.689, 1.415, 11.386], [7.596, 2.328, 9.914], [2.056, 1.378, 8.63], [2.194, 8.487, 11.432], [9.134, 8.204, 9.687], [7.184, 9.372, 11.092], [6.813, 6.956, 9.955], [2.826, 5.924, 10.932], [10.031, 4.42, 10.206], [4.122, 1.051, 12.002], [1.498, 8.148, 5.031], [10.365, 4.466, 8.619], [9.574, 9.547, 13.971], [6.758, 9.815, 5.401], [2.825, 8.132, 7.242], [6.254, 3.127, 9.518], [8.307, 6.558, 7.912], [2.994, 7.885, 5.634], [4.035, 7.973, 9.699], [2.769, 0.737, 9.889], [5.308, 2.109, 12.266], [8.932, 0.849, 6.451], [9.899, 8.178, 14.857], [9.318, 9.075, 5.133], [3.603, 5.219, 6.712], [0.397, 2.699, 6.704], [4.455, 2.186, 7.098], [5.073, 0.924, 6.262], [8.147, 3.445, 12.368], [0.274, 5.15, 11.426], [5.297, 2.321, 8.498], [10.45, 8.149, 7.241], [1.056, 3.74, 7.812], [4.433, 7.345, 12.369], [9.045, 8.014, 8.07], [8.076, 9.159, 7.492], [2.172, 5.756, 23.909], [2.378, 3.99, 16.458], [9.167, 5.756, 23.906], [9.267, 8.64, 18.729], [5.976, 6.941, 17.343], [4.178, 5.887, 19.876], [1.727, 3.385, 14.001], [7.439, 0.753, 19.762], [9.16, 2.947, 23.965], [2.166, 0.506, 23.915], [0.418, 1.798, 23.543], [0.422, 0.544, 21.959], [9.284, 3.217, 18.16], [9.174, 9.635, 22.446], [9.172, 0.507, 23.917], [0.417, 3.27, 22.157], [3.919, 7.046, 23.541], [8.718, 7.5, 17.136], [5.767, 4.594, 20.363], [5.669, 8.196, 23.968], [7.356, 5.725, 19.792], [5.665, 0.505, 23.902], [6.601, 5.649, 16.156], [7.427, 0.539, 21.959], [2.17, 4.384, 22.438], [9.082, 4.538, 20.213], [2.184, 4.972, 20.225], [7.581, 2.08, 18.155], [5.668, 3.002, 17.918], [5.905, 7.119, 19.885], [9.164, 4.381, 22.439], [7.405, 5.792, 21.959], [0.22, 5.828, 19.886], [3.94, 0.877, 19.857], [0.327, 10.001, 18.218], [5.662, 4.386, 22.442], [2.172, 2.948, 23.966], [0.675, 7.538, 18.981], [2.169, 8.198, 23.967], [5.224, 4.236, 16.138], [2.147, 9.9, 20.246], [5.551, 9.911, 20.239], [7.424, 8.516, 22.156], [5.693, 1.904, 19.772], [5.664, 5.754, 23.92], [9.251, 9.916, 20.341], [3.907, 0.537, 21.954], [0.43, 4.546, 18.404], [5.67, 9.627, 22.438], [5.662, 2.946, 23.966], [2.966, 1.337, 15.473], [3.92, 8.512, 22.148], [5.711, 1.747, 16.422], [3.914, 1.797, 23.535], [2.281, 3.492, 18.537], [3.916, 3.26, 22.14], [3.808, 10.07, 18.235], [7.418, 7.045, 23.543], [0.422, 8.516, 22.146], [0.424, 5.793, 21.954], [7.412, 3.266, 22.147], [0.47, 0.865, 19.825], [0.422, 7.05, 23.537], [2.171, 9.634, 22.44], [3.923, 5.789, 21.957], [5.529, 8.616, 18.396], [4.079, 4.502, 18.502], [9.283, 1.899, 19.873], [7.415, 1.8, 23.537], [9.174, 8.196, 23.969], [3.627, 7.534, 18.842], [8.916, 7.059, 19.9], [1.038, 0.551, 16.254], [2.137, 8.786, 18.512], [7.408, 4.65, 17.921], [8.314, 7.207, 12.094], [2.007, 4.705, 12.29], [7.898, 5.43, 12.927], [8.503, 5.875, 15.09], [1.86, 7.565, 15.011], [8.019, 9.72, 13.595], [5.498, 3.185, 11.002], [2.16, 2.057, 20.102], [4.423, 0.329, 16.317], [7.444, 9.599, 18.512], [3.746, 2.071, 18.116], [3.726, 4.995, 13.494], [10.101, 0.24, 14.899], [0.636, 2.013, 17.969], [5.406, 9.205, 16.435], [9.712, 3.516, 16.196], [3.677, 3.361, 14.924], [3.784, 7.08, 15.008], [1.956, 8.962, 16.514], [0.726, 4.465, 15.386]]}, "structure_after_r2SCAN": {"cell_angstrom": [10.5, 10.5, 29.0], "elements": "Si Si O O O Si O Si Si O O Si O O Si O O O O O O Si O O Si Si Si Si O O O Si O O O O Si O Si O O O O O Si O O O Si O O Si O Si O O Si O O O Si O Si O O O O O Si O Si O O O O Hf O Hf O Hf O O Hf O Hf Hf O O Hf O O O Hf O Hf O Hf O O O Hf O Hf O Hf Hf O Hf O O O O O O O O O O O O Hf O O O O Hf Hf O O Hf O O O Hf Hf Hf O Hf O O Hf O O O Lu Sn O O Sn Lu O Sn O O O Sn O O O O O O O Sn O O Sn", "tags": "01101100010001111011011010111101100111011111110010010011101000001100010021211111222212222112121221111122111221211121212122121212122221222111221111111111111111111111111", "positions_angstrom": [[5.265, 9.789, 6.087], [7.568, 5.751, 9.105], [2.217, 9.262, 13.846], [4.364, 3.748, 6.492], [8.575, 5.105, 10.254], [9.651, 7.04, 15.72], [2.082, 4.79, 7.142], [4.171, 7.804, 8.1], [0.012, 1.104, 6.814], [1.644, 0.654, 12.161], [4.382, 6.175, 7.82], [0.307, 8.926, 5.822], [2.952, 1.602, 7.297], [6.571, 1.027, 12.422], [7.925, 7.923, 10.751], [10.048, 2.797, 10.522], [6.239, 6.126, 14.05], [5.263, 8.869, 7.464], [8.914, 0.768, 11.578], [5.312, 2.825, 13.668], [6.665, 4.502, 8.613], [3.433, 7.477, 11.06], [1.81, 2.946, 8.977], [0.81, 10.486, 5.926], [7.668, 10.418, 12.158], [8.231, 9.89, 6.059], [1.555, 9.566, 12.387], [4.674, 6.443, 13.649], [1.364, 5.995, 13.843], [2.611, 3.068, 11.392], [0.596, 0.721, 8.312], [8.644, 2.296, 11.132], [10.477, 9.266, 12.501], [3.448, 6.298, 5.451], [4.139, 8.991, 5.161], [0.649, 6.468, 16.159], [2.762, 1.49, 11.359], [7.634, 2.289, 9.824], [2.056, 1.378, 8.63], [2.291, 8.599, 11.345], [9.144, 8.203, 9.682], [7.164, 9.304, 11.114], [6.844, 6.908, 9.999], [2.81, 6.012, 10.917], [10.054, 4.376, 10.204], [4.174, 1.124, 12.022], [1.498, 8.148, 5.031], [10.365, 4.466, 8.619], [9.696, 9.589, 13.882], [6.758, 9.815, 5.401], [2.825, 8.132, 7.242], [6.292, 3.113, 9.478], [8.307, 6.558, 7.912], [2.994, 7.885, 5.634], [4.117, 7.99, 9.69], [2.811, 0.772, 9.886], [5.422, 2.122, 12.227], [8.932, 0.849, 6.451], [10.089, 8.204, 14.713], [9.318, 9.075, 5.133], [3.603, 5.219, 6.712], [0.397, 2.699, 6.704], [4.455, 2.186, 7.098], [5.073, 0.924, 6.262], [8.206, 3.334, 12.295], [0.246, 5.062, 11.499], [5.297, 2.321, 8.498], [10.45, 8.149, 7.241], [1.056, 3.74, 7.812], [4.489, 7.39, 12.341], [9.045, 8.014, 8.07], [8.076, 9.159, 7.492], [2.397, 5.931, 23.73], [2.625, 4.102, 16.337], [9.392, 5.931, 23.726], [9.498, 8.791, 18.56], [6.406, 6.837, 17.692], [4.385, 6.021, 19.712], [1.88, 3.404, 13.946], [7.68, 0.897, 19.6], [9.385, 3.121, 23.786], [2.391, 0.68, 23.736], [0.643, 1.972, 23.364], [0.647, 0.719, 21.78], [9.452, 3.389, 18.05], [9.399, 9.81, 22.266], [9.397, 0.682, 23.738], [0.642, 3.445, 21.978], [4.144, 7.22, 23.362], [8.905, 7.635, 16.987], [6.022, 4.772, 20.158], [5.894, 8.37, 23.789], [7.49, 5.981, 19.492], [5.89, 0.68, 23.722], [6.797, 5.777, 16.079], [7.652, 0.713, 21.78], [2.395, 4.558, 22.259], [9.248, 4.725, 19.988], [2.394, 5.129, 20.062], [7.816, 2.152, 17.985], [5.892, 3.047, 17.741], [6.036, 7.35, 19.997], [9.39, 4.556, 22.26], [7.63, 5.967, 21.78], [0.41, 5.972, 19.71], [4.156, 1.039, 19.684], [0.558, 10.129, 18.032], [5.887, 4.56, 22.263], [2.397, 3.123, 23.787], [0.902, 7.685, 18.832], [2.394, 8.373, 23.788], [5.496, 4.303, 16.031], [2.378, 10.053, 20.059], [5.769, 10.072, 20.086], [7.649, 8.691, 21.977], [5.929, 2.04, 19.628], [5.89, 5.928, 23.741], [9.494, 10.079, 20.159], [4.132, 0.711, 21.775], [0.651, 4.681, 18.238], [5.895, 9.802, 22.259], [5.887, 3.121, 23.787], [3.241, 1.349, 15.367], [4.145, 8.687, 21.969], [5.905, 1.677, 16.35], [4.139, 1.971, 23.356], [2.505, 3.627, 18.42], [4.141, 3.435, 21.961], [4.071, 10.188, 18.079], [7.644, 7.22, 23.364], [0.647, 8.691, 21.967], [0.649, 5.968, 21.775], [7.637, 3.441, 21.968], [0.7, 1.022, 19.644], [0.647, 7.224, 23.358], [2.396, 9.809, 22.261], [4.148, 5.964, 21.778], [5.769, 8.72, 18.411], [4.301, 4.618, 18.359], [9.514, 2.069, 19.727], [7.64, 1.974, 23.358], [9.399, 8.37, 23.79], [3.846, 7.654, 18.666], [9.127, 7.226, 19.719], [1.238, 0.688, 16.093], [2.371, 8.921, 18.35], [7.718, 4.696, 17.699], [8.435, 7.221, 12.086], [2.096, 4.743, 12.25], [8.187, 5.362, 12.807], [8.69, 5.905, 15.034], [2.042, 7.638, 14.912], [8.123, 9.736, 13.572], [5.583, 3.193, 10.975], [2.381, 2.211, 19.994], [4.678, 0.217, 16.116], [7.662, 9.719, 18.385], [3.959, 2.215, 18.003], [3.898, 5.012, 13.415], [10.248, 0.267, 14.812], [0.91, 2.135, 17.837], [5.637, 9.067, 16.36], [9.933, 3.558, 16.071], [3.866, 3.396, 14.826], [3.948, 7.075, 14.973], [2.226, 9.079, 16.366], [0.934, 4.539, 15.323]]}, "run_times": ["melt and quench of 2 cells with the learned potential PET-MAD, 64 runs (167 atoms): 2,305 to 6,877 s each on 4 vCPUs (AMD EPYC, Intel Xeon).", "r²SCAN relaxation, 128 runs (167 atoms): 154 to 1,148 s each on 16 vCPUs (AMD EPYC, Intel Xeon).", "HSE06 single point, 4 runs (167 atoms): 559 to 958 s each on 16 vCPUs (AMD EPYC, Intel Xeon)."]}